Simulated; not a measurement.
{"layers_of": "P", "formula": "P", "series": "Only the coverage changes.", "face": "δ-Ni₂Si(100)", "about": "Part of a network of reactions for the thermal atomic layer deposition of Ni2Si on itself. The slab was cut from the crystal at rev-vdW-DF2's lattice (a = 5.016, b = 3.715, c = 7.040 Å), and is 6.9 Å thick, with its lowest 44% of atoms held and Ni outermost. In rev-vdW-DF2 it had the lowest surface energy, by only 1 to 3%, of 57 endings of 9 low-index faces that aren't polar, each in its smallest cell, at chemical potentials midway between those of the film's equilibria with its two neighbouring solids. In rev-vdW-DF2's tests of this slab with Cl, CO and an adatom, a finer k-mesh than the energies' moved an energy of adsorption by up to 0.007 eV (0.5%), a wider cell (where the site was the same) by 0.009 eV (0.7%), and more held layers by 0.07 eV (5.0%), where the percentages are of those energies' mean size. The film is taken to be this form of the crystal, though it may grow in another, or be amorphous.", "method": "Plane-wave PAW DFT in our DFT code. rev-vdW-DF2 made the structures and vibrations, from starts that learned potentials proposed, and r²SCAN+rVV10, optB88-vdW and RPBE are single points on those structures. optB88-vdW is close kin to rev-vdW-DF2, so their agreement shows little. RPBE has no dispersion, so it binds large fragments too weakly, to the slab and to each other. A star marks what is adsorbed. Energies are electronic, with no zero-point energy unless they say so. PET-MAD ran with D3 dispersion. The slab is Ni48Si24, with its lowest 32 atoms held, in a cell of 1.05 nm² by 22.5 Å, with a dipole correction. Its k-mesh is 2×2 shifted for structures and 3×3 for energies, which are extrapolated from a Gaussian smearing of 0.2 eV. Each energy had a search for lower electronic states. rev-vdW-DF2's also tested for a magnet, and the other methods have spin only where it found one. Each layer is the lowest that was found with every copy whole and touching the slab, and with no atom of the slab over about 1.8 Å from its site. It has to repeat with the cell, so an order that doesn't fit is missed. Copies may not come within bonding distance, of about 1.25 single bonds, except by metal, Si or B atoms, or as bare P. Nothing here tests a layer against breaking up, or against a compound of the film.", "known_errors": ["Against 9 binding energies of H, O and small molecules on Ru, Rh and Ir, derived from measurements, the mean absolute error was 0.33 eV (29% of the mean size) in rev-vdW-DF2, 0.49 (43%) in r²SCAN+rVV10, 0.33 (29%) in optB88-vdW and 0.29 (25%) in RPBE. In rev-vdW-DF2, all of them were too strong. RPBE's error is mostly that of NH₃ and two alkanes, which it binds too weakly or not at all. In rev-vdW-DF2, 7 differences between them of over 0.2 eV (0.61 on average) were 25% off, and 100% had the right sign. So rev-vdW-DF2 missed our pass mark (0.2 eV and 25%, with differences under 50% off and 85% right in sign). Trends between faces are barely tested. No measured case had a halogen, a precursor or a large ligand, or was on Mo or a compound.", "Against the 7 densest layers seen in vacuum on Ru and Rh, the mean absolute error was 0.10 of a layer (17% of the mean size) in rev-vdW-DF2, 0.14 (23%) in r²SCAN+rVV10, 0.10 (17%) in optB88-vdW and 0.08 (14%) in RPBE. Ours end where one more molecule binds by under 30 kT, partly at assumed temperatures, and Cl's and Br's were 56% and 31% too dense in rev-vdW-DF2, though slow sticking may limit the measured ones. Against 2 measured falls of binding with coverage on Ru, the mean absolute error was 0.18 eV (41% of the mean size) in rev-vdW-DF2, 0.15 (34%) in r²SCAN+rVV10, 0.18 (40%) in optB88-vdW and 0.07 (16%) in RPBE. So rev-vdW-DF2 met our pass mark (20% in the layers, and 0.2 eV and 50% in the falls). No measured case was of a large ligand, or on Mo or a compound.", "For 42 random fragments and faces, a search twice as long from another seed differed by 0.010 eV a copy on average over 216 counts (4% of their mean change with coverage), and 0.24 at worst, where no atom of the slab had moved by over 0.8 Å. Where one had, it was 0.037 eV a copy on average over 69 counts (11% of their mean change with coverage), and 0.23 at worst.", "In 54 random cases with no spin in the narrower cells, VASP's r²SCAN+rVV10 gave the changes in a copy's mean energy with coverage within 0.011 eV of this program's on average (2.4% of their mean size), and 0.05 eV at worst."], "search": "At each count the learned potential PET-MAD began 64 to 112 relaxations, of ordered and random arrangements and of changes to the lowest. Another learned potential also ranked the lowest, with short anneals. DFT relaxed up to 4 of each count, and a lower one may exist.", "reaction": "PH3(g) → P* + 1.5 H2(g)", "how_to_read": "A further copy's energy is the mean for those added since the row before. Structures have z from the clean slab's highest atom. Only the last listed copy vibrates, with everything else still, and it needn't be a typical one.", "clean_face_in_rev-vdW-DF2": {"sides_Å": [[10.24, 0.0], [-0.55, 10.22]], "repeats_of_its_smallest_cell": 4, "work_function_eV": 4.95, "highest_atoms_Å": "Ni 7.19 0.84 -2.36; Ni 4.50 3.40 -2.36; Ni 9.34 8.51 -2.36; Ni 1.80 5.95 -2.36; Ni 5.19 6.83 -1.86; Ni 2.49 9.38 -1.86; Ni 7.89 4.27 -1.86; Ni 0.35 1.72 -1.85; Ni 6.86 8.59 -1.33; Ni 4.71 0.92 -1.33; Ni 9.55 6.03 -1.33; Ni 2.01 3.48 -1.33; Si 8.38 10.20 -0.63; Si 6.24 2.53 -0.63; Si 0.85 7.64 -0.63; Si 3.54 5.09 -0.63; Si 4.67 8.98 -0.65; Si 2.52 1.31 -0.65; Si 7.36 6.42 -0.64; Si -0.17 3.87 -0.65; Ni 3.08 7.30 -0.69; Ni 0.39 9.86 -0.69; Ni 5.78 4.75 -0.69; Ni 8.47 2.20 -0.69; Ni 6.74 0.36 0.00; Ni 4.04 2.91 0.00; Ni 8.88 8.02 0.00; Ni 1.34 5.47 0.00"}, "layers": [{"copies": 1, "per_nm²": 1.0, "each_further_copy_eV": {"rev-vdW-DF2": -1.37, "r²SCAN+rVV10": -1.37, "optB88-vdW": -1.28, "RPBE": -1.13, "range": "0.24 eV, 19% of their mean size (0.09 eV without RPBE)", "signs": "agree"}, "in_rev-vdW-DF2": {"copies_by_their_bonds": {"P to 4 Ni and 1 Si": 1}, "bonds_to_the_slab_Å": {"P–Ni": "2.30 to 2.37", "P–Si": "2.32"}, "mean_bader_charge_e": -0.46, "work_function_eV": 5.04, "largest_move_of_a_slab_atom_Å": 0.77, "the_last_copy's_wavenumbers_cm-1": "155 225 316", "structure_Å": "P 0.96 7.77 0.92"}}, {"copies": 4, "per_nm²": 3.8, "each_further_copy_eV": {"rev-vdW-DF2": -1.08, "r²SCAN+rVV10": -1.2, "optB88-vdW": -0.97, "RPBE": -0.62, "range": "0.58 eV, 60% of their mean size (0.23 eV without RPBE)", "signs": "agree"}, "mean_of_all_copies_eV": {"rev-vdW-DF2": -1.15, "r²SCAN+rVV10": -1.24, "optB88-vdW": -1.05, "RPBE": -0.75}, "in_rev-vdW-DF2": {"copies_by_their_bonds": {"P to 3 Ni and 1 Si": 3, "P to 2 Ni and 1 Si": 1}, "bonds_to_the_slab_Å": {"P–Ni": "2.12 to 2.78", "P–Si": "2.36 to 2.62"}, "to_the_nearest_other_copy_Å": "2.27 to 3.80", "contacts_of_bonding_length_between_copies": {"P–P": 1}, "mean_bader_charge_e": -0.24, "work_function_eV": 5.09, "largest_move_of_a_slab_atom_Å": 0.52, "the_last_copy_is_bonded": "P to 3 Ni and 1 Si", "the_last_copy's_wavenumbers_cm-1": "218 253 318", "structure_Å": "P 0.00 6.87 1.12; P 5.51 1.65 1.11; P 4.39 5.98 1.02; P 2.84 4.34 1.23"}}, {"copies": 6, "per_nm²": 5.7, "each_further_copy_eV": {"rev-vdW-DF2": -0.94, "r²SCAN+rVV10": -0.94, "optB88-vdW": -0.79, "RPBE": -0.54, "range": "0.40 eV, 50% of their mean size (0.15 eV without RPBE)", "signs": "agree"}, "mean_of_all_copies_eV": {"rev-vdW-DF2": -1.08, "r²SCAN+rVV10": -1.14, "optB88-vdW": -0.96, "RPBE": -0.68}, "in_rev-vdW-DF2": {"copies_by_their_bonds": {"P to 3 Ni and 3 Si": 2, "P to 3 Ni and 1 Si": 2, "P to 3 Ni and 2 Si": 2}, "bonds_to_the_slab_Å": {"P–Ni": "2.17 to 2.64", "P–Si": "2.32 to 2.80"}, "to_the_nearest_other_copy_Å": "2.40 to 3.93", "contacts_of_bonding_length_between_copies": {"P–P": 2}, "mean_bader_charge_e": -0.25, "work_function_eV": 5.11, "largest_move_of_a_slab_atom_Å": 0.33, "the_last_copy_is_bonded": "P to 3 Ni and 2 Si", "the_last_copy's_wavenumbers_cm-1": "201 256 280", "structure_Å": "P 5.06 6.69 0.70; P 0.22 1.58 0.70; P 5.44 1.68 1.11; P 1.86 3.31 0.99; P 0.04 6.80 1.11; P 6.70 8.42 0.99"}}, {"copies": 8, "per_nm²": 7.6, "each_further_copy_eV": {"rev-vdW-DF2": -0.65, "r²SCAN+rVV10": -0.57, "optB88-vdW": -0.62, "RPBE": -0.29, "range": "0.36 eV, 68% of their mean size (0.08 eV without RPBE)", "signs": "agree"}, "mean_of_all_copies_eV": {"rev-vdW-DF2": -0.97, "r²SCAN+rVV10": -1.0, "optB88-vdW": -0.87, "RPBE": -0.58}, "in_rev-vdW-DF2": {"copies_by_their_bonds": {"P to 2 Ni and 1 Si": 4, "P to 3 Ni and 2 Si": 2, "P to 3 Ni and 3 Si": 2}, "bonds_to_the_slab_Å": {"P–Ni": "2.23 to 2.41", "P–Si": "2.40 to 2.86"}, "to_the_nearest_other_copy_Å": "2.21 to 2.37", "contacts_of_bonding_length_between_copies": {"P–P": 4}, "mean_bader_charge_e": -0.18, "work_function_eV": 5.11, "largest_move_of_a_slab_atom_Å": 0.5, "the_last_copy_is_bonded": "P to 2 Ni and 1 Si", "the_last_copy's_wavenumbers_cm-1": "219 246 293", "structure_Å": "P 1.75 6.99 1.57; P 0.14 8.51 1.57; P 6.71 8.46 1.03; P 1.90 3.33 1.03; P 5.17 6.71 0.64; P 0.23 1.70 0.64; P 5.38 1.63 1.35; P 6.91 3.25 1.21"}}, {"copies": 10, "per_nm²": 9.6, "each_further_copy_eV": {"rev-vdW-DF2": -0.6, "r²SCAN+rVV10": -0.5, "optB88-vdW": -0.5, "RPBE": -0.19, "range": "0.41 eV, 92% of their mean size (0.10 eV without RPBE)", "signs": "agree"}, "mean_of_all_copies_eV": {"rev-vdW-DF2": -0.9, "r²SCAN+rVV10": -0.9, "optB88-vdW": -0.8, "RPBE": -0.5}, "in_rev-vdW-DF2": {"copies_by_their_bonds": {"P to 3 Ni": 4, "P to 2 Ni and 1 Si": 4, "P to 3 Ni and 2 Si": 2}, "bonds_to_the_slab_Å": {"P–Ni": "2.27 to 2.74", "P–Si": "2.63 to 2.82"}, "to_the_nearest_other_copy_Å": "2.24 to 2.40", "contacts_of_bonding_length_between_copies": {"P–P": 8}, "mean_bader_charge_e": -0.12, "work_function_eV": 5.18, "largest_move_of_a_slab_atom_Å": 0.52, "the_last_copy_is_bonded": "P to 2 Ni and 1 Si", "the_last_copy's_wavenumbers_cm-1": "186 268 287", "structure_Å": "P 7.27 -1.77 1.05; P 1.88 3.34 1.05; P 1.78 7.00 1.71; P 7.17 1.89 1.71; P 5.14 6.78 0.64; P 0.30 1.67 0.64; P -0.48 6.24 1.39; P 4.91 1.13 1.39; P 0.15 8.54 1.71; P 5.54 3.43 1.71"}}, {"copies": 12, "per_nm²": 11.5, "mean_of_all_copies_eV": {"rev-vdW-DF2": -0.77, "r²SCAN+rVV10": -0.76, "optB88-vdW": -0.68, "RPBE": -0.35}, "in_rev-vdW-DF2": {"copies_by_their_bonds": {"P to 2 Ni": 6, "P to 3 Ni and 1 Si": 3, "P to 3 Ni and 2 Si": 2, "P to 4 Ni and 2 Si": 1}, "bonds_to_the_slab_Å": {"P–Ni": "2.23 to 2.77", "P–Si": "2.40 to 2.79"}, "to_the_nearest_other_copy_Å": "2.23 to 3.41", "contacts_of_bonding_length_between_copies": {"P–P": 9}, "mean_bader_charge_e": -0.15, "work_function_eV": 5.13, "largest_move_of_a_slab_atom_Å": 0.83, "the_last_copy_is_bonded": "P to 2 Ni", "the_last_copy's_wavenumbers_cm-1": "257 274 311", "structure_Å": "P 5.31 6.50 0.93; P 8.11 4.47 0.39; P 0.03 1.70 0.85; P 2.43 9.35 0.72; P 0.16 6.73 1.71; P 2.74 4.16 1.82; P 4.53 0.94 1.06; P 7.92 -1.01 1.38; P 4.99 4.38 1.76; P 8.20 1.17 1.70; P 0.38 8.95 1.85; P 2.43 6.39 1.93"}}, {"copies": 14, "per_nm²": 13.4, "mean_of_all_copies_eV": {"rev-vdW-DF2": -0.68, "r²SCAN+rVV10": -0.66, "optB88-vdW": -0.58, "RPBE": -0.23}, "in_rev-vdW-DF2": {"copies_by_their_bonds": {"P to 2 Ni": 6, "P to 3 Ni": 3, "P to 3 Ni and 2 Si": 2, "P to 2 Ni and 1 Si": 1, "P to 1 Ni and 1 Si": 1, "P to 1 Si": 1}, "bonds_to_the_slab_Å": {"P–Ni": "2.21 to 2.58", "P–Si": "2.33 to 2.84"}, "to_the_nearest_other_copy_Å": "2.22 to 2.35", "contacts_of_bonding_length_between_copies": {"P–P": 13}, "mean_bader_charge_e": -0.12, "work_function_eV": 4.88, "largest_move_of_a_slab_atom_Å": 0.77, "the_last_copy_is_bonded": "P to 3 Ni", "the_last_copy's_wavenumbers_cm-1": "198 251 277", "structure_Å": "P 0.04 8.92 1.67; P 2.63 5.92 1.96; P 2.13 9.12 0.80; P 2.40 3.88 1.10; P 7.80 3.99 0.74; P 7.11 8.86 1.11; P 4.70 6.32 1.23; P 0.01 0.91 1.47; P 8.08 0.68 1.94; P 2.89 1.79 1.67; P 5.85 3.66 1.91; P 5.40 1.52 1.51; P 4.98 8.49 1.67; P 9.27 5.76 1.22"}}, {"copies": 16, "per_nm²": 15.3, "each_further_copy_eV": {"rev-vdW-DF2": 0.04, "r²SCAN+rVV10": 0.06, "optB88-vdW": 0.06, "RPBE": 0.37, "range": "0.33 eV, 249% of their mean size (0.02 eV without RPBE)", "signs": "agree"}, "mean_of_all_copies_eV": {"rev-vdW-DF2": -0.59, "r²SCAN+rVV10": -0.57, "optB88-vdW": -0.5, "RPBE": -0.16}, "in_rev-vdW-DF2": {"copies_by_their_bonds": {"P to 1 Ni and 1 Si": 4, "P to 1 Ni": 4, "P to 2 Ni and 1 Si": 3, "P to 2 Ni": 2, "P to 3 Ni": 1, "P to 4 Ni and 2 Si": 1, "P to 3 Ni and 1 Si": 1}, "bonds_to_the_slab_Å": {"P–Ni": "2.23 to 2.76", "P–Si": "2.38 to 2.81"}, "to_the_nearest_other_copy_Å": "2.22 to 3.14", "contacts_of_bonding_length_between_copies": {"P–P": 17}, "mean_bader_charge_e": -0.12, "work_function_eV": 4.58, "largest_move_of_a_slab_atom_Å": 0.46, "the_last_copy_is_bonded": "P to 3 Ni and 1 Si", "the_last_copy's_wavenumbers_cm-1": "207 267 286", "structure_Å": "P 8.17 6.39 1.64; P 3.53 1.07 1.54; P 6.92 0.71 2.60; P 1.44 5.45 2.52; P 9.23 8.23 2.60; P 4.01 3.01 2.52; P 5.85 4.02 1.58; P 0.84 8.96 1.57; P -0.47 4.86 1.54; P 4.59 9.77 1.64; P 2.36 7.34 1.58; P 7.55 2.59 1.57; P 2.10 3.57 1.36; P 8.66 -0.31 1.52; P 5.39 7.04 0.33; P -0.08 1.27 0.84"}}, {"copies": 18, "per_nm²": 17.2, "each_further_copy_eV": {"rev-vdW-DF2": 0.62, "r²SCAN+rVV10": 0.73, "optB88-vdW": 0.81, "RPBE": 1.17, "range": "0.55 eV, 66% of their mean size (0.19 eV without RPBE)", "signs": "agree"}, "mean_of_all_copies_eV": {"rev-vdW-DF2": -0.45, "r²SCAN+rVV10": -0.42, "optB88-vdW": -0.35, "RPBE": -0.01}, "in_rev-vdW-DF2": {"copies_by_their_bonds": {"P to 1 Ni": 6, "P to 1 Si": 4, "P to 2 Ni and 1 Si": 2, "P to 2 Ni": 2, "P to 3 Ni": 2, "P to 4 Ni and 2 Si": 2}, "bonds_to_the_slab_Å": {"P–Ni": "2.17 to 2.55", "P–Si": "2.43 to 2.86"}, "to_the_nearest_other_copy_Å": "2.18 to 3.06", "contacts_of_bonding_length_between_copies": {"P–P": 23}, "mean_bader_charge_e": -0.1, "work_function_eV": 4.6, "largest_move_of_a_slab_atom_Å": 0.66, "the_last_copy_is_bonded": "P to 1 Ni", "the_last_copy's_wavenumbers_cm-1": "233 370 399", "structure_Å": "P 2.79 0.58 1.95; P 1.28 5.98 2.51; P 4.56 2.88 2.51; P 7.82 2.64 1.30; P 7.80 5.70 2.04; P 2.34 7.53 1.40; P 0.86 9.22 1.30; P 6.05 4.02 1.40; P 7.27 9.03 1.45; P 3.93 9.37 2.04; P 7.68 0.87 2.66; P 9.35 8.99 2.66; P 5.32 6.96 0.33; P 9.31 4.10 1.95; P 0.46 1.83 0.28; P 2.13 3.60 1.18; P 5.61 1.04 1.93; P -0.61 6.93 1.93"}}], "denser_layers": "With 20 copies DFT's relaxations left no such layer: a copy rose out of contact with the slab (3 starts); one of the slab's atoms left its site (1 start). So the last row is where the search ended, and a real layer may saturate before or after it.", "lower_structures": ["In rev-vdW-DF2, with 18 in the cell, a start in which a copy rose out of contact with the slab ended 0.45 eV a cell lower, so that layer is at best metastable."], "whether_the_methods_agree_on_further_copies": {"margin_eV": 0.05, "on_each_member's_sign": {"agree": 6, "disagree": 0, "too_close_to_tell": 1}, "on_each_pair's_order": {"agree": 21, "disagree": 0}}, "doubts": ["Some of these results are doubtful; see the notes after them."], "notes_on_the_results": {"doubts": ["With 12 in the cell, atoms of the slab move by up to 0.8 Å, which the listed structures don't show. So those energies include a lifting of atoms or a rebuilding of the face, which wasn't searched for itself. They can lie several eV a cell above the lowest, so no further copy's energy is listed between such a row and the next."]}, "run_times": ["a search for a fragment's layers with the learned potential PET-MAD (96 atoms): 4,089 s on 16 vCPUs (AMD EPYC).", "anneals by molecular dynamics, and relaxations with a learned potential, and not DFT, 10 runs (73 to 92 atoms): 100 to 129 s each on one shared H100.", "relaxations with a learned potential, and not DFT, 10 runs (73 to 92 atoms): 1 to 2 s each on one shared H100.", "rev-vdW-DF2 relaxation of a slab in our DFT code, 40 runs (72 to 92 atoms): 23 to 388 s each on 16 vCPUs (AMD EPYC).", "rev-vdW-DF2 single point on a slab in our DFT code, with a search for lower electronic states, 11 runs (72 to 90 atoms): 21 to 366 s each on 16 vCPUs (AMD EPYC).", "r²SCAN+rVV10 single point on a slab in our DFT code, with a search for lower electronic states, 10 runs (72 to 90 atoms): 89 to 237 s each on 16 vCPUs (AMD EPYC).", "optB88-vdW single point on a slab in our DFT code, with a search for lower electronic states, 10 runs (72 to 90 atoms): 32 to 81 s each on 16 vCPUs (AMD EPYC).", "RPBE single point on a slab in our DFT code, with a search for lower electronic states, 10 runs (72 to 90 atoms): 26 to 130 s each on 16 vCPUs (AMD EPYC, Intel Xeon).", "rev-vdW-DF2 force constants of an adsorbate by finite differences in our DFT code, 9 runs (73 to 90 atoms): 97 to 284 s each on 16 vCPUs (AMD EPYC, Intel Xeon)."]}